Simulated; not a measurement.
{"formula": "La4As2TeS", "space_group": "Imma", "property": "electric field gradients and quadrupole couplings", "method": {"name": "r²SCAN+rVV10", "program": "dft", "known_error": "In our tests on 74 crystals, 83 quadrupole couplings of various elements lay typically 10% from the measured ones, and within 25% four times in five, though small ones can be far off."}, "notes": ["The gradients are for atoms at rest. Vzz is the tensor's principal value of largest size. A coupling is the size of eQVzz/h, for the isotope's tabulated quadrupole moment Q (Stone, IAEA, INDC(NDS)-0833, 2021). A site's number counts its element's sites in the structure's order.", "Spin–orbit coupling is left out, which can move the gradients at and beside Te. In our tests it moved some heavy elements' by next to nothing, and Bi's in Bi₂Se₃ by over half."], "caution": "Some of these results are doubtful; see the notes after them.", "values": {"sites": {"La1": {"Vzz_1e21_V_per_m2": 2.64, "asymmetry": 0.07, "isotope": "139La", "quadrupole_coupling_size_MHz": 13.1, "highest_NQR_line_MHz": 2.81}, "La2": {"Vzz_1e21_V_per_m2": -2.82, "asymmetry": 0.24, "isotope": "139La", "quadrupole_coupling_size_MHz": 14.1, "highest_NQR_line_MHz": 3.0}, "As1": {"Vzz_1e21_V_per_m2": -1.02, "asymmetry": 0.15, "Vzz_axis": "at 51° to its shortest bond (to La)", "isotope": "75As", "quadrupole_coupling_size_MHz": 7.7, "highest_NQR_line_MHz": 3.87}, "As2": {"Vzz_1e21_V_per_m2": -1.04, "asymmetry": 0.02, "Vzz_axis": "at 52° to its shortest bond (to La)", "isotope": "75As", "quadrupole_coupling_size_MHz": 7.84, "highest_NQR_line_MHz": 3.92}, "Te": {"Vzz_1e21_V_per_m2": 2.11, "asymmetry": 0.75}, "S": {"Vzz_1e21_V_per_m2": 0.48, "asymmetry": 0.56, "isotope": "33S", "quadrupole_coupling_size_MHz": 0.81, "highest_NQR_line_MHz": 0.425}}}, "structure": {"cell": {"a": 8.701, "b": 8.779, "c": 12.355}, "sites": [["La", "8h", 0, 0.0161, 0.2503], ["La", "8i", 0.2498, 0.25, 0.0079], ["As", "4a", 0, 0, 0], ["As", "4c", 0.25, 0.25, 0.25], ["Te", "4d", 0.25, 0.25, 0.75], ["S", "4b", 0, 0, 0.5]], "relaxed_in": "r²SCAN+rVV10", "starting_structure": "a calculated one from the Alexandria database"}, "ground_state": {"method": "r²SCAN+rVV10", "program": "dft", "energy_above_hull_meV_per_atom": 33, "magnetic_order": "none"}, "notes_on_the_results": {"notes": ["At As1, a coarser mesh of k-points changes the gradient by 7%.", "At As2, a coarser mesh of k-points changes the gradient by 9%.", "By Löwdin's projections, As1's p orbital along the axis of Vzz holds 1.32 electrons, and the two across it 1.32 each on average; As2's p orbital along the axis of Vzz holds 1.30 electrons, and the two across it 1.31 each on average. These counts move charge from anions to cations, so they compare only between sites with like neighbours, and to about 0.03 electron. In our tests an imbalance of under 0.2 electron followed the gradient poorly.", "At La1, La2, Te and S, a coarser mesh of k-points may change the gradient by up to a quarter, or by 0.04 × 10²¹ V/m² where it is small."]}, "run_times": {"this_property": ["r²SCAN+rVV10 single point with electric field gradients, 2 runs (16 atoms): 22 s (192 k-points) and 38 s (432 k-points) on 16 vCPUs (Intel Xeon).", "r²SCAN+rVV10 single point (16 atoms, 192 k-points): 35 s on 16 vCPUs (Intel Xeon).", "Together these used 25 vCPU-minutes."]}}